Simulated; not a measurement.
{"material": "amorphous SiO₂/largely crystalline HfO₂ with an oxide layer of 50% Pb and 50% Ti", "family": "dipole layers between amorphous silica and largely crystalline hafnia", "design": {"dopant": "Ti", "codopant": "Pb", "share": 50}, "added_cations_1e14_per_cm2": {"Pb": 3.63, "Ti": 3.63}, "method": "Learned potentials made this structure. NEP89 quenched the two films, and PET-MAD relaxed them, and then, with every mass set to 25 u, melted the middle of the stack at 5000 K, held it at 3200 K for 4.5 ps, cooled it to 1400 K in 9 ps and then to 100 K, and relaxed it. r²SCAN at 500 eV (PAW, Γ point, dipole correction) then relaxed it for up to 12 steps, towards 0.12 eV/Å. Atoms tagged 0 stayed where the potentials put them, and those tagged 2 moved as one body. The undoped stacks' and crystalline oxides' values were calculated beforehand in the DFT code, with the same PAW files. A threshold shift is the vacuum step of a blank, which is the same stack with a layer of HfO₂, less this stack's.", "check_against_measurements": "This method missed its check: for six elements, differences between mean shifts were 0.32 V off, where 0.25 was allowed and predicting no change gives 0.44. That supports a large change's direction, and not its size. The other quantities are unchecked. No measured shift was compared for Pb. Measured with Ti alone, in other stacks: about +0.25 V for 1 nm of its oxide (Maeng et al., Applied Physics Letters 96, 082905, 2010).", "limits": "There is no silicon channel, gate metal or fixed charge, and the layer was put at the interface by hand. The potentials have no explicit long-range electrostatics. PET-MAD's energies favour large dipoles more than r²SCAN's do, so it probably exaggerates differences between layers. The slab's free faces can set its gap. The melt's height is fixed by an assumed volume for each oxide, which the added thickness mostly repeats.", "note": "This is one small glass. Its step scatters from glass to glass by 0.6 to 1.2 V, depending on the layer, so only the mean of many is a prediction. A state's shares are as the DFT code divides it among the atoms, and another division would give other shares.", "zero_of_the_shifts": "The blank only adds HfO₂ to HfO₂, which should shift nothing, yet its vacuum step lies 0.26 ± 0.05 V from that of the stack with no layer, for an unknown cause. So the zero of these shifts is unsure by about that much, and those from the blank were mostly more negative than the measured ones.", "threshold_shift_of_all_cells_V": {"mean": -0.456, "standard_error": 0.061, "cells": 127, "mean_from_the_stack_with_no_layer": -0.196}, "r2SCAN": {"vacuum_step_hafnia_less_silica_eV": -0.72, "slab_gap_eV": 3.55, "highest_filled_state_shares": {"Si": 0.0, "O": 0.95, "Hf": 0.04, "Pb": 0.0, "Ti": 0.0}, "lowest_empty_state_shares": {"Si": 0.01, "O": 0.24, "Hf": 0.03, "Pb": 0.03, "Ti": 0.68}, "threshold_shift_V": -1.064, "largest_force_left_eV_per_angstrom": 0.108, "dopants": {"Pb": {"effective_coordination_number": 4.56, "oxygen_bond_angstrom": 2.469, "share_of_its_oxygens_on_Si": 0.35, "share_of_its_oxygens_on_Hf": 0.7}, "Ti": {"effective_coordination_number": 4.08, "oxygen_bond_angstrom": 1.844, "share_of_its_oxygens_on_Si": 0.44, "share_of_its_oxygens_on_Hf": 0.5}}, "Si_O_Si_bridges": 42, "oxygens_on_one_Si": 12, "O_O_bonds": 0}, "structure_from_the_learned_potentials": {"cell_angstrom": [10.5, 10.5, 29.0], "elements": "Si Si Si O O Si O Si O O O O O Si O Si O Si O O O Si O O Si O O O O O Si Si Si O Si Si O Si O O O O Si O Si O O O O O Si Si O O O Si Si O O O Si O O Si O O O O O O O O O O Hf O Hf Hf Hf O O Hf O O O O O O Hf Hf O Hf Hf O O Hf Hf O O Hf Hf Hf O O O Hf O Hf O Hf Hf O O O O O Hf O O Hf O O O O O O O O O O Hf O O O O O Hf O O Hf O O O Hf O O O O O Pb O Pb Pb O Pb O Ti Ti O O Ti Ti O O", "tags": "01111111100001010101110111110010001100111110011111000000000100001001011121112222112112211221212212122121211122121112112211112121121122212122222111111111111111111111", "positions_angstrom": [[6.223, 4.49, 6.378], [6.065, 4.29, 9.466], [8.42, 2.52, 10.313], [3.695, 3.508, 12.441], [1.458, 8.977, 16.981], [1.029, 5.86, 10.624], [0.882, 5.09, 9.196], [8.93, 6.615, 11.659], [10.218, 5.606, 11.594], [4.187, 0.811, 5.727], [7.568, 8.087, 5.829], [6.368, 3.982, 7.905], [7.666, 4.291, 5.63], [6.399, 9.593, 11.72], [9.73, 7.758, 7.31], [3.632, 0.02, 11.413], [4.166, 2.169, 7.921], [6.223, 5.556, 13.07], [9.373, 4.705, 7.564], [8.761, 1.825, 11.742], [2.89, 0.841, 12.581], [9.551, 8.479, 14.101], [4.89, 8.663, 6.182], [9.844, 10.071, 13.883], [6.513, 0.586, 14.337], [6.381, 5.829, 9.722], [8.576, 7.084, 10.119], [6.987, 0.057, 10.584], [3.679, 10.112, 8.02], [10.27, 10.38, 7.037], [7.499, 0.18, 9.057], [9.988, 9.17, 8.051], [6.169, 7.696, 6.638], [6.127, 0.39, 8.202], [6.995, 7.291, 9.698], [3.9, 4.722, 11.398], [9.416, 6.224, 5.28], [9.2, 7.764, 5.775], [9.687, 3.426, 9.923], [2.448, 5.39, 11.227], [0.423, 7.782, 14.625], [9.184, 7.88, 12.634], [1.24, 9.031, 10.285], [8.571, 9.499, 8.728], [10.389, 3.931, 8.576], [6.487, 8.134, 11.011], [8.354, 1.532, 9.03], [7.033, 3.353, 10.382], [1.042, 7.474, 10.63], [0.928, 5.175, 15.846], [9.216, 4.729, 5.934], [3.746, 9.859, 6.4], [6.428, 7.874, 8.261], [5.076, 3.48, 5.772], [2.205, 9.547, 5.86], [0.645, 10.102, 5.704], [0.906, 2.618, 6.035], [0.977, 9.071, 8.671], [0.717, 1.18, 5.232], [4.536, 4.144, 10.011], [3.995, 2.358, 6.301], [5.842, 6.102, 6.339], [2.51, 2.918, 5.909], [4.596, 0.791, 8.683], [4.308, 0.955, 10.254], [0.59, 2.769, 7.655], [10.373, 3.712, 5.358], [2.746, 9.42, 10.666], [10.183, 8.895, 5.009], [7.09, 10.131, 13.099], [4.836, 9.7, 12.11], [4.929, 5.773, 12.089], [9.788, 4.558, 22.169], [2.799, 2.892, 15.154], [2.931, 4.746, 16.208], [7.744, 3.157, 20.372], [1.038, 0.423, 22.462], [6.287, 8.331, 23.559], [2.783, 3.085, 23.561], [6.287, 9.805, 22.17], [4.717, 5.73, 20.318], [9.677, 6.798, 19.552], [6.287, 1.833, 21.976], [1.345, 0.433, 20.325], [5.915, 7.664, 16.649], [4.535, 1.788, 23.934], [1.037, 1.793, 23.934], [9.705, 2.851, 16.34], [6.374, 4.44, 19.624], [9.787, 3.087, 23.561], [2.788, 9.808, 22.175], [9.131, 10.109, 19.031], [6.284, 3.084, 23.561], [7.903, 0.284, 20.435], [1.037, 7.041, 23.935], [9.79, 8.336, 23.563], [6.298, 1.48, 19.744], [2.788, 1.835, 21.976], [8.179, 8.291, 18.616], [4.537, 0.421, 22.461], [4.535, 5.67, 22.454], [9.765, 4.842, 16.851], [6.29, 7.082, 21.972], [3.111, 7.992, 19.142], [8.033, 1.788, 23.932], [9.825, 3.044, 20.092], [5.198, 1.425, 13.925], [2.883, 1.948, 19.839], [8.038, 7.038, 23.928], [1.036, 5.675, 22.458], [7.417, 9.031, 16.727], [1.033, 4.235, 23.988], [0.513, 1.851, 13.392], [2.704, 0.827, 18.203], [9.115, 10.369, 16.95], [4.536, 4.23, 23.982], [8.102, 1.748, 17.019], [10.324, 6.771, 17.553], [9.793, 1.838, 21.977], [2.788, 8.334, 23.561], [6.141, 10.062, 15.525], [2.891, 6.779, 15.868], [4.579, 0.538, 20.316], [7.916, 5.999, 20.34], [8.035, 4.231, 23.983], [8.43, 8.256, 15.231], [9.79, 9.808, 22.174], [2.778, 4.95, 18.136], [4.91, 4.798, 16.039], [6.286, 4.555, 22.169], [1.946, 9.582, 18.864], [6.516, 5.675, 18.105], [4.538, 7.036, 23.928], [2.786, 7.085, 21.974], [9.798, 7.087, 21.975], [9.473, 1.652, 18.732], [8.036, 5.67, 22.457], [0.934, 6.03, 20.316], [2.784, 4.558, 22.172], [8.037, 0.42, 22.461], [4.539, 9.478, 23.986], [8.036, 9.48, 23.987], [1.039, 9.484, 23.991], [2.833, 6.157, 19.691], [0.08, 8.762, 19.458], [9.603, 4.664, 18.844], [8.07, 5.146, 15.869], [6.976, 0.226, 18.114], [6.374, 4.052, 13.584], [0.797, 1.211, 15.638], [6.056, 6.607, 14.3], [8.498, 3.607, 13.803], [6.064, 7.806, 19.773], [1.31, 3.162, 19.971], [4.505, 8.188, 14.861], [0.294, 10.09, 11.09], [10.139, 0.705, 12.451], [1.136, 7.358, 16.226], [6.827, 2.831, 18.084], [4.826, 3.041, 19.749], [3.599, 2.222, 13.633], [6.339, 5.82, 16.275], [7.625, 1.605, 14.972], [7.678, 5.803, 12.297]]}, "structure_after_r2SCAN": {"cell_angstrom": [10.5, 10.5, 29.0], "elements": "Si Si Si O O Si O Si O O O O O Si O Si O Si O O O Si O O Si O O O O O Si Si Si O Si Si O Si O O O O Si O Si O O O O O Si Si O O O Si Si O O O Si O O Si O O O O O O O O O O Hf O Hf Hf Hf O O Hf O O O O O O Hf Hf O Hf Hf O O Hf Hf O O Hf Hf Hf O O O Hf O Hf O Hf Hf O O O O O Hf O O Hf O O O O O O O O O O Hf O O O O O Hf O O Hf O O O Hf O O O O O Pb O Pb Pb O Pb O Ti Ti O O Ti Ti O O", "tags": "01111111100001010101110111110010001100111110011111000000000100001001011121112222112112211221212212122121211122121112112211112121121122212122222111111111111111111111", "positions_angstrom": [[6.223, 4.49, 6.378], [6.053, 4.23, 9.466], [8.439, 2.47, 10.291], [3.731, 3.325, 12.499], [1.642, 8.336, 16.872], [1.136, 5.738, 10.606], [0.97, 5.008, 9.163], [8.981, 6.392, 11.55], [10.314, 5.455, 11.528], [4.187, 0.811, 5.727], [7.568, 8.087, 5.829], [6.368, 3.982, 7.905], [7.666, 4.291, 5.63], [6.484, 9.467, 11.652], [9.73, 7.758, 7.31], [3.704, -0.119, 11.396], [4.166, 2.169, 7.921], [6.373, 5.193, 13.012], [9.373, 4.705, 7.564], [8.766, 1.697, 11.678], [3.004, 0.652, 12.621], [9.694, 8.057, 14.03], [4.89, 8.663, 6.182], [9.997, 9.655, 13.922], [6.721, 0.211, 14.326], [6.268, 5.792, 9.694], [8.6, 6.855, 10.009], [6.979, 0.005, 10.548], [3.679, 10.112, 8.02], [10.27, 10.38, 7.037], [7.497, 0.173, 9.036], [9.988, 9.17, 8.051], [6.169, 7.696, 6.638], [6.127, 0.39, 8.202], [7.021, 7.183, 9.642], [3.947, 4.524, 11.446], [9.416, 6.224, 5.28], [9.2, 7.764, 5.775], [9.685, 3.405, 9.909], [2.524, 5.254, 11.26], [0.555, 7.277, 14.471], [9.258, 7.653, 12.514], [1.272, 8.916, 10.267], [8.571, 9.499, 8.728], [10.389, 3.931, 8.576], [6.624, 8.02, 10.977], [8.357, 1.518, 8.987], [7.06, 3.317, 10.355], [1.153, 7.343, 10.549], [1.13, 4.614, 15.684], [9.216, 4.729, 5.934], [3.746, 9.859, 6.4], [6.428, 7.874, 8.261], [5.076, 3.48, 5.772], [2.205, 9.547, 5.86], [0.645, 10.102, 5.704], [0.906, 2.618, 6.035], [0.977, 9.071, 8.671], [0.717, 1.18, 5.232], [4.55, 3.979, 10.034], [3.995, 2.358, 6.301], [5.842, 6.102, 6.339], [2.51, 2.918, 5.909], [4.596, 0.791, 8.683], [4.314, 0.888, 10.262], [0.59, 2.769, 7.655], [10.373, 3.712, 5.358], [2.768, 9.327, 10.655], [10.183, 8.895, 5.009], [7.299, 9.892, 12.994], [4.927, 9.545, 12.04], [5.03, 5.524, 12.134], [10.083, 3.759, 22.042], [2.963, 2.361, 15.128], [3.134, 4.222, 16.081], [8.04, 2.429, 20.291], [1.334, -0.376, 22.335], [6.583, 7.533, 23.432], [3.079, 2.286, 23.434], [6.583, 9.006, 22.043], [4.982, 4.953, 20.204], [9.976, 6.074, 19.46], [6.582, 1.034, 21.85], [1.632, -0.337, 20.195], [6.084, 7.132, 16.644], [4.831, 0.99, 23.807], [1.333, 0.994, 23.807], [10.002, 2.24, 16.272], [6.663, 3.714, 19.506], [10.083, 2.288, 23.435], [3.084, 9.009, 22.049], [9.473, 9.401, 18.928], [6.58, 2.285, 23.434], [8.195, -0.484, 20.302], [1.333, 6.242, 23.808], [10.086, 7.537, 23.436], [6.578, 0.748, 19.657], [3.083, 1.037, 21.849], [8.433, 7.654, 18.495], [4.833, -0.377, 22.334], [4.83, 4.871, 22.328], [10.003, 4.223, 16.738], [6.586, 6.283, 21.845], [3.403, 7.257, 19.022], [8.329, 0.99, 23.806], [10.119, 2.359, 20.005], [5.412, 1.058, 13.943], [3.187, 1.204, 19.727], [8.334, 6.24, 23.801], [1.332, 4.876, 22.332], [7.604, 8.473, 16.664], [1.329, 3.437, 23.861], [0.447, 1.456, 13.314], [3.009, 0.094, 18.08], [9.356, 9.742, 16.855], [4.831, 3.431, 23.856], [8.412, 1.14, 16.969], [10.555, 6.131, 17.428], [10.089, 1.039, 21.851], [3.084, 7.535, 23.434], [6.398, 9.586, 15.429], [3.073, 6.236, 15.71], [4.875, -0.233, 20.195], [8.219, 5.246, 20.208], [8.331, 3.432, 23.857], [8.572, 7.722, 15.124], [10.085, 9.009, 22.048], [3.005, 4.313, 17.995], [5.12, 4.236, 15.906], [6.582, 3.756, 22.042], [2.255, 8.858, 18.737], [6.676, 5.078, 18.052], [4.834, 6.238, 23.801], [3.082, 6.286, 21.848], [10.094, 6.288, 21.848], [9.76, 0.964, 18.656], [8.332, 4.871, 22.33], [1.214, 5.274, 20.196], [3.08, 3.759, 22.046], [8.333, -0.379, 22.334], [4.835, 8.68, 23.859], [8.331, 8.681, 23.86], [1.335, 8.685, 23.864], [3.116, 5.438, 19.607], [0.383, 8.014, 19.357], [9.905, 3.965, 18.718], [8.263, 4.597, 15.848], [7.203, -0.375, 17.99], [6.546, 3.655, 13.399], [1.006, 0.578, 15.463], [6.252, 6.144, 14.32], [8.682, 3.253, 13.726], [6.316, 7.089, 19.626], [1.609, 2.412, 19.873], [4.698, 7.714, 14.843], [0.257, 9.875, 11.098], [9.978, 0.357, 12.458], [1.291, 6.762, 16.055], [7.134, 2.234, 18.008], [5.104, 2.285, 19.648], [3.86, 1.941, 13.624], [6.525, 5.272, 16.23], [7.871, 1.195, 14.925], [7.767, 5.547, 12.197]]}, "run_times": ["melt and quench of 2 cells with the learned potential PET-MAD, 64 runs (164 atoms): 3,334 to 6,077 s each on 4 vCPUs (AMD EPYC).", "r²SCAN relaxation, 127 runs (164 atoms): 115 to 1,108 s each on 16 vCPUs (AMD EPYC, Intel Xeon).", "HSE06 single point, 4 runs (164 atoms): 477 to 693 s each on 16 vCPUs (AMD EPYC)."]}